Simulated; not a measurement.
{"material": "A free film of polar orthorhombic (Pca2₁) Hf0.5Zr0.5O2 with (100) faces, 4 layers of cations thick, at its crystal's own lattice, with 2 × (O replaced by 2 F) on each face of the cell", "series": ["A free film of polar orthorhombic (Pca2₁) Hf0.5Zr0.5O2 with (100) faces, 4 layers of cations thick, at its crystal's own lattice, with both faces ended alike. What changes is the ending.", "A free film of polar orthorhombic (Pca2₁) Hf0.5Zr0.5O2 with (100) faces, at its crystal's own lattice, with 2 × (O replaced by 2 F) on each face of the cell. What changes is the thickness.", "A free film of a compound in the phase polar orthorhombic (Pca2₁) with (100) faces, 4 layers of cations thick, at its crystal's own lattice, with 2 × (O replaced by 2 F) on each face of the cell. What changes is the compound.", "A free film of Hf0.5Zr0.5O2 with faces that come from the fluorite cube's {100}, 4 layers of cations thick, at its crystal's own lattice, with 2 × (O replaced by 2 F) on each face of the cell. What changes is the phase and its face."], "method": "Plane-wave PAW DFT in VASP 6.6.1, with static nuclei and a 600 eV cutoff, on a neutral periodic film of Zr4Hf4O12F8 with 14 Å of vacuum and a dipole correction. It was cut from the crystal's r²SCAN+rVV10 structure (indexed on a cell of 5.248, 5.039 and 5.061 Å at 90.0°, 90.2° and 90.0°), with a face of 5.039 × 5.061 Å at 90.0°. Hf and Zr fill alternate planes, which cross the film. Energies are on a 2×2 k-mesh that is shifted off Γ. Levels are on a 2×2 one with Γ, which can miss a band's edge, and so are HSE06's energies, as differences from r²SCAN+rVV10's. One-shot HSE06 is HSE06's energy and levels on r²SCAN+rVV10's orbitals, without self-consistency. There is no vibrational energy, substrate or electrode. The learned potential PET-MAD, with an electrostatic term of ours, relaxed 1038 arrangements of a face on 1 cut of the crystal, with the inside held, and then 21 whole films. With its steps, r²SCAN+rVV10 relaxed 2 structures, and this is the lowest that keeps the phase. The others ended +0.08 eV from it. No larger cell was searched, and no other phase unless the film fell into it. Every atom was free, with no symmetry. The other functionals' values are single points on that structure and on its crystal's. By our own marks, a film keeps its phase if at most a twentieth of its middle layers' bonds break, as few are new, and as vectors they lie within 0.35 Å of the crystal's on average. A bond that moves by over 1.2 Å counts as broken.", "known_errors": ["We have no measured energy for this sort of ending.", "The crystals' ionisation energies in HSE06, one-shot or self-consistent, against 9 from photoemission on oxides and GaN: 7% off on average (our mark is 10%), and 3 are too large in size; the changes between them are 71% off (mark 50%), and 24 of 27 go the right way. This missed our marks.", "A search with twice the effort, from another seed, found a lower form, by over 0.02 J/m², in 3 of 34 films with an ending or moved ions that keep their phase. The largest gain was 0.09 J/m², or 8% of their mean surface energy.", "The records give the forms so found, but a film with no such start may have missed as much.", "In PBEsol, Quantum ESPRESSO's energies for each area differ from VASP's by 1.1% on average, in 82 of our bare films.", "On average over the 306 of our bare Hf0.5Zr0.5O2 films that had both, one-shot HSE06 differs from self-consistent HSE06 by 0.2% in the energy for each area, +0.05 eV (+0.6%) in the ionisation energy and +0.13 eV (+2.4%) in the gap."], "doubts": ["Some of these results are doubtful; see the notes after them."], "thickness_at_the_crystal's_density_nm": 1.05, "r²SCAN+rVV10_phase": "Of the 42 bonds that its middle has as cut, it has broken 0, and it has made 0 new. As vectors they lie 0.06 Å from the crystal's. The coordination there is 6.8. So it keeps its phase.", "energies": {"about": "The film's energy over that of its crystal and the gases, for the area of its two faces, so it's their mean. The cell takes up 8 HF and gives off 4 H2O, as free molecules at 0 K.", "surface_energy_J_per_m2": {"r²SCAN+rVV10": -1.091, "r²SCAN": -1.236, "PBEsol": -1.024, "LDA": -1.153, "one-shot HSE06": -1.087, "HSE06": -1.092}, "the_compound's_usual_phase": "monoclinic (P2₁/c)", "the_film's_energy_over_that_phase's_crystal_and_the_gases_meV_per_cation": {"r²SCAN+rVV10": -395.5, "r²SCAN": -437.2, "PBEsol": -352.4, "LDA": -415.5, "one-shot HSE06": -366.5, "HSE06": -368.1}, "its_own_crystal's_part_of_that_meV_per_cation": {"r²SCAN+rVV10": 38.7, "r²SCAN": 54.6, "PBEsol": 55.2, "LDA": 43.3, "one-shot HSE06": 66.1, "HSE06": 66.5}, "coverage": "7.84 × (O replaced by 2 F) per nm²", "energy_of_the_change_from_the_bare_film_eV": {"for": "each (O replaced by 2 F)", "r²SCAN+rVV10": -2.323, "r²SCAN": -2.224, "PBEsol": -2.015, "LDA": -2.342, "one-shot HSE06": -1.988, "HSE06": -1.99, "methods_agree_on_the_sign": "yes"}}, "r²SCAN+rVV10_stress": {"about": "The film's stress beyond its crystal's, as the mean of its two faces. It's positive where a face would shrink, and x is along the cell's first axis.", "surface_stress_N_per_m": {"xx": 0.4, "yy": -0.5, "xy": 0.75}}, "r²SCAN+rVV10_polarisation": {"the_crystal's_bound_charge_by_formal_charges": "0.04 e on each face of the cell (3 μC/cm²), positive on the top", "cations'_mean_shift_against_the_anions_along_x_y_and_the_normal_A": {"in_the_crystal": [0.0, -0.288, 0.015], "in_the_film's_middle": [0.001, -0.293, 0.006]}, "about_that_shift": "The film's is the crystal's, plus the mean change in each middle cation's offset from the centre of the 8 anions that are its nearest in the unstrained crystal.", "that_shift_in_the_middle_along_the_crystal's_as_percent_of_it": 101}, "levels_eV": {"the_top's_vacuum_over_the_bottom's": {"r²SCAN+rVV10": -0.03, "r²SCAN": -0.03, "PBEsol": -0.02, "LDA": -0.03, "HSE06": -0.06}, "about_the_edges": "Against the vacuum beside each face. The film's own edges are its last filled and first empty levels, wherever in the film they lie. The crystal's edges are those of the bulk, placed by the mean potential at the middle layers' cations, so they leave out surface states and confinement.", "the_film's_own_edges": {"r²SCAN+rVV10": {"top": {"ionisation_energy": 9.58, "electron_affinity": 4.9}, "bottom": {"ionisation_energy": 9.62, "electron_affinity": 4.94}, "gap": 4.68}, "one-shot HSE06": {"top": {"ionisation_energy": 10.36, "electron_affinity": 4.43}, "bottom": {"ionisation_energy": 10.39, "electron_affinity": 4.46}, "gap": 5.93}, "HSE06": {"top": {"ionisation_energy": 10.46, "electron_affinity": 4.62}, "bottom": {"ionisation_energy": 10.52, "electron_affinity": 4.68}, "gap": 5.84}}, "the_crystal's_edges": {"r²SCAN+rVV10": {"top": {"ionisation_energy": 9.4, "electron_affinity": 4.92}, "bottom": {"ionisation_energy": 9.44, "electron_affinity": 4.95}, "gap": 4.49}, "one-shot HSE06": {"top": {"ionisation_energy": 10.15, "electron_affinity": 4.45}, "bottom": {"ionisation_energy": 10.19, "electron_affinity": 4.48}, "gap": 5.71}, "HSE06": {"top": {"ionisation_energy": 10.26, "electron_affinity": 4.64}, "bottom": {"ionisation_energy": 10.32, "electron_affinity": 4.7}, "gap": 5.62}}, "change_in_the_crystal's_ionisation_energy_from_the_bare_film_as_the_faces'_mean": {"r²SCAN+rVV10": 1.62, "one-shot HSE06": 1.62, "HSE06": 1.74, "methods_agree_on_the_sign": "yes"}}, "r²SCAN+rVV10_structure": {"about": "Coordinations are Hoppe's effective ones, with their weighted bond lengths. An anion's charge is Bader's, with its hydrogens'. A face's anions are those down to 1.2 Å under its outer layer of cations.", "space_group_within_0.05_A": "P1", "its_cut_leaves_two_like_faces": true, "the_crystal": {"coordination": 6.8, "bond_A": 2.139, "bader_charge_e": 2.67, "anions": ["4 O on 3 cations at 2.11 Å, -1.33 e", "4 O on 4 cations at 2.18 Å, -1.34 e"]}, "layers_of_cations_from_the_top": {"coordination": [6.6, 6.9, 6.8, 6.5], "bond_A": [2.09, 2.143, 2.143, 2.085], "bader_charge_e": [2.76, 2.67, 2.67, 2.76]}, "spacings_between_them_A": [2.645, 2.623, 2.651], "their_changes_from_the_crystal's_percent": [0.8, 0.0, 1.0], "each_face's_anions_and_any_foreign_ones_inside": {"top": ["1 F on 1 cation at 1.90 Å, -0.67 e", "3 F on 2 cations at 2.09 Å, -0.73 e", "1 O on 3 cations at 2.12 Å, -1.33 e"], "bottom": ["1 F on 1 cation at 1.89 Å, -0.65 e", "3 F on 2 cations at 2.10 Å, -0.74 e", "1 O on 3 cations at 2.12 Å, -1.33 e"]}, "cell_A": [[5.039, 0.0, 0.0], [0.0, 5.061, 0.0], [0.0, 0.0, 25.7]], "fractional_positions": {"F": "0.0789 0.1502 0.7277; 0.5236 0.9547 0.6989; 0.5843 0.4516 0.6982; 0.0891 0.6002 0.6766; 0.0850 0.1189 0.3261; 0.5917 0.9617 0.3053; 0.5287 0.4592 0.3041; 0.0902 0.6762 0.2723", "Hf": "0.2693 0.2230 0.6655; 0.7319 0.2264 0.5594; 0.2709 0.2278 0.4574; 0.7262 0.2326 0.3582", "Zr": "0.7279 0.7266 0.6455; 0.2682 0.7261 0.5457; 0.7339 0.7296 0.4436; 0.2665 0.7305 0.3364", "O": "0.9386 0.0887 0.6274; 0.4508 0.4752 0.6052; 0.4668 0.9768 0.6011; 0.9214 0.5907 0.5787; 0.0714 0.0941 0.5251; 0.5428 0.4751 0.5042; 0.5418 0.9785 0.4993; 0.0761 0.5925 0.4765; 0.9252 0.0985 0.4236; 0.4665 0.4776 0.4024; 0.4502 0.9819 0.3980; 0.9346 0.5948 0.3737"}}, "notes_on_the_results": {"doubts": ["The bare film that its change counts from is only metastable, 0.03 J/m² over one that has left the phase, in r²SCAN+rVV10."]}, "run_times": ["a crystal's r²SCAN+rVV10 relaxation in VASP, with steps from PET-MAD, 2 runs (12 atoms): 255 to 281 s each on 16 vCPUs (AMD EPYC, Intel Xeon).", "a search of the faces with the learned potential PET-MAD, 5 runs (24 to 28 atoms): 155 to 355 s each on 16 vCPUs (AMD EPYC).", "a film's r²SCAN+rVV10 relaxation in VASP, with steps from PET-MAD, 4 runs (24 to 28 atoms): 326 to 752 s each on 16 vCPUs (AMD EPYC).", "relaxations with the learned potential PET-MAD, 3 runs (24 to 28 atoms): 31 to 56 s each on 8 vCPUs (AMD EPYC, Intel Xeon).", "a film's single points in VASP, in r²SCAN+rVV10, r²SCAN, PBEsol and the LDA, with Bader's charges by critic2, 2 runs (24 to 28 atoms): 281 to 359 s each on 16 vCPUs (AMD EPYC).", "a film's one-shot HSE06 single point in VASP, after one in r²SCAN+rVV10, 2 runs (24 to 28 atoms): 231 to 239 s each on 16 vCPUs (AMD EPYC, Intel Xeon).", "a film's HSE06 single point in VASP, after one in r²SCAN+rVV10, 2 runs (24 to 28 atoms): 1,274 to 1,856 s each on 16 vCPUs (AMD EPYC).", "a crystal's single points in VASP, in r²SCAN+rVV10, r²SCAN, PBEsol and the LDA, with Bader's charges by critic2 (12 atoms): 170 s on 8 vCPUs (AMD EPYC).", "a crystal's one-shot HSE06 single point in VASP, after one in r²SCAN+rVV10, 3 runs (12 atoms): 130 to 210 s each on 8 vCPUs (AMD EPYC).", "a crystal's HSE06 single point in VASP, after one in r²SCAN+rVV10 (12 atoms): 836 s on 16 vCPUs (AMD EPYC).", "a crystal's single points in VASP, in r²SCAN+rVV10, r²SCAN, PBEsol and the LDA, with Bader's charges by critic2, 2 runs (12 atoms): 169 to 322 s each on 16 vCPUs (AMD EPYC).", "a crystal's HSE06 single point in VASP, after one in r²SCAN+rVV10, 2 runs (12 atoms): 929 to 1,161 s each on 32 vCPUs (AMD EPYC).", "a molecule's r²SCAN+rVV10 relaxation in VASP, and its single points in the other functionals, 2 runs (2 to 3 atoms): 457 to 496 s each on 16 vCPUs (AMD EPYC)."]}